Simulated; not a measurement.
{"formula": "MgCoSnO4", "space_group": "Imma", "property": "Mössbauer parameters", "of": {"nucleus": "119Sn"}, "method": {"name": "r²SCAN", "program": "dft", "known_error": "In our tests its isomer shifts missed 27 measured ones by 0.12 mm/s on average, and its splittings were typically a quarter off, and too large for tin(II)."}, "notes": ["The parameters are for atoms at rest. Velocities are for the γ ray of 23.87 keV. They are calculated without the U, on the structure and in the magnetic order that r²SCAN+U gave. The splitting has the sign of eQVzz, for the excited level's tabulated quadrupole moment Q of −132 mb (Stone, IAEA, INDC(NDS)-0833, 2021).", "The hyperfine field rests on the calculated magnetic order, leaves out its orbital and dipolar parts, and isn't given as a value. At Sb in Pd₂MnSb it was 15% too large (Phys. Rev. C 13, OSTI 7362589).", "The isomer shift is against CaSnO₃ or SnO₂, from the density at the nucleus by a straight line that is fitted to the measured shifts of 27 sites. How well it ranks similar crystals hasn't been tested.", "Spin–orbit coupling is left out, which can move the gradients at and beside Sn. In our tests it moved some heavy elements' by next to nothing, and Bi's in Bi₂Se₃ by over half.", "The gradients are those of the magnetic state, whose order, uneven filling of the orbitals or slight distortion can give a site a gradient or an asymmetry that the structure's symmetry forbids.", "The remaining notes are on the crystal's structure and ground state.", "In our tests on oxides, the gap in r²SCAN with a U missed measured ones by 0.5 eV on average, and was about as often too wide as too narrow.", "r²SCAN+U can choose the wrong magnetic order, or give one to a crystal that really has none."], "caution": "The crystal's structure or ground state is in some doubt; see the notes after the results.", "values": {"sites": {"Sn": {"isomer_shift_mm_per_s": 0.26, "quadrupole_splitting_mm_per_s": 0.79, "Vzz_1e21_V_per_m2": -8.82, "asymmetry": 0.72, "Vzz_axis": "along c (towards a neighbouring O)", "contact_hyperfine_field_T": null}}}, "structure": {"cell": {"a": 6.03, "b": 6.221, "c": 8.714}, "sites": [["Mg", "4e", 0, 0.25, 0.6369], ["Co", "4c", 0.25, 0.25, 0.25], ["Sn", "4a", 0, 0, 0], ["O", "8h", 0, 0.0151, 0.2335], ["O", "8i", 0.2327, 0.25, 0.0007]], "relaxed_in": "r²SCAN+U (U = 2.3 eV on Co)", "starting_structure": "a calculated one from the Alexandria database"}, "ground_state": {"method": "r²SCAN+U", "program": "dft", "energy_above_hull_meV_per_atom": 6, "magnetic_order": "antiferromagnetic"}, "notes_on_the_results": {"notes": ["At Sn the calculation gives a contact hyperfine field of zero.", "By Löwdin's projections, Sn's valence shell holds 0.85 s and 1.54 p electrons, of which the p orbital along the axis of Vzz holds 0.53 electrons, and the two across it 0.51 each on average. These counts move charge from anions to cations, so they compare only between sites with like neighbours, and to about 0.03 electron. In our tests an imbalance of under 0.2 electron followed the gradient poorly. In a few test crystals an s electron was worth about +3.6 mm/s of shift, and a p electron −0.4.", "The remaining notes are on the crystal's structure and ground state.", "The electrons with a U may settle in several states, and this is the lowest that a search found in this cell."]}, "run_times": {"this_property": ["r²SCAN single point (28 atoms, 36 k-points, spin-polarised): 49 s on 4 vCPUs (AMD EPYC).", "r²SCAN single point, 2 runs (28 atoms, 120 k-points, spin-polarised): 37 to 45 s each on 16 vCPUs (AMD EPYC).", "r²SCAN single point with electric field gradients (28 atoms, 120 k-points, spin-polarised): 35 s on 16 vCPUs (AMD EPYC).", "Together these used 34 vCPU-minutes."]}}